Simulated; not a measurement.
{"formula": "In2AsP", "space_group": "R3m", "property": "point defect", "of": {"defect": "P vacancy"}, "method": {"name": "DD-RSH-CAM supercell at one k-point, with the atoms held where r²SCAN+rVV10 left them after a search in PBEsol, and corrected for its size", "program": "VASP 6.6.1, with our DFT code for the band gap and the permittivities, and pydefect 0.10.1 for the correction", "known_error": "Seven anion vacancies' levels were 0.2 eV from measured ones on average."}, "notes": ["VASP then ran DD-RSH-CAM on four of the defect's structures and on the perfect cell, with the atoms held. Those are the states that were stable in r²SCAN or might become so, and the hybrid hasn't tested any other charge. The valence-band top is the perfect cell's highest level, moved by r²SCAN's step from its k-point to the true top, and the gap of 0.9 eV is DD-RSH-CAM's by our DFT code. DD-RSH-CAM's share of exact exchange falls from 100% at short range to 9% at long range, which is the inverse of the crystal's electronic permittivity, and is half way between at 0.4 Å."], "caution": "Some of these results are doubtful; see the notes after them.", "values": {"host_band_gap_eV": 0.87, "stable_charges": [1, 0, -1], "transition_levels": [{"charges": "+1/0", "above_valence_band_eV": 0.71, "below_conduction_band_eV": 0.16}, {"charges": "0/-1", "above_valence_band_eV": 0.76, "below_conduction_band_eV": 0.11}]}, "structure": {"cell": {"a": 4.23, "c": 20.728}, "sites": [["In", "3a", 0, 0, 0], ["In", "3a", 0, 0, 0.4955], ["As", "3a", 0, 0, 0.6224], ["P", "3a", 0, 0, 0.1231]], "relaxed_in": "r²SCAN+rVV10", "starting_structure": "a calculated one from the Alexandria database"}, "ground_state": {"method": "r²SCAN+rVV10", "program": "our DFT code", "energy_above_hull_meV_per_atom": 6, "magnetic_order": "none"}, "notes_on_the_results": {"notes": ["Charges from +3 to −3 were calculated, in a supercell of 48 atoms whose images lie 11.2 Å apart. There, at one mean-value k-point, away from Γ, VASP relaxed 19 defect structures with PBEsol, and then, with r²SCAN+rVV10, the best at each charge that the defect held. A relaxation stops, often at its first step in the second functional, once it is predicted to gain under 4 meV more in the first or 8 meV in the second, and that gain is counted. One that runs out of steps may have up to 50 meV left. The size correction (after Kumagai and Oba) uses a static permittivity of 13.9 to 14.0 by axis. Across a direct gap of only 0.54 eV that permittivity may be too large, and so the correction too small.", "As the Fermi level rises through the gap, the defect's charge goes from +1 to 0, then −1. (+1/0) lies 0.71 eV above the valence-band top and 0.16 eV below the conduction-band bottom. (0/−1) lies 0.76 eV above the valence-band top and 0.11 eV below the conduction-band bottom.", "Counting from the valence-band top, the study from r²SCAN+rVV10's energies, in HSE06's gap of 0.8 eV, has (+1/0) at 0.54 eV; (0/−1) at 0.63 eV. That puts (+1/0) 0.29 eV and (0/−1) 0.20 eV below HSE06's conduction-band bottom.", "At a charge of +1, its 4 nearest In (at first 2.57 Å away) move by up to 0.4 Å outwards and 0.6 Å inwards. At a charge of 0, with one unpaired electron and 47% of the atoms' spin on two In, its 4 nearest In (at first 2.57 Å away) move by up to 0.2 Å outwards and 0.8 Å inwards. At a charge of −1, its 4 nearest In (at first 2.57 Å away) move by 0.2 to 0.6 Å inwards.", "Not every starting structure settled in the search for a distortion that traps an electron at a charge of +1, so a lower state at a charge of 0 may have been missed.", "The charge 0 is stable by only 0.03 eV, which is within this method's error, so it may not be stable at all. The level (0/−1) lies so near the conduction-band bottom that the charge −1 may not be stable.", "Another form of this crystal is 4 meV per atom lower, so this one may be unstable to a distortion that this supercell can't hold.", "The remaining notes are on the crystal's structure and ground state.", "At its size, the gap in r²SCAN+rVV10 is typically 20 to 40% too narrow, by our tests, and can be under half the real one."]}, "run_times": {"this_property": ["Our DFT code, r²SCAN DFPT permittivity and Born charges with their ground state (4 atoms, 392 k-points, further k-points of its own for the field's response): 36 s on 16 vCPUs (AMD EPYC).", "Our DFT code, RPA@r²SCAN dielectric matrix at one q-point with its ground state (4 atoms, 4 k-points, 961 empty bands, 150 eV screening cutoff): 8 s on 16 vCPUs (AMD EPYC).", "Our DFT code, DD-RSH-CAM single point (4 atoms, 196 k-points): 30 s on 16 vCPUs (AMD EPYC).", "Our DFT code, DD-RSH-CAM's screened stand-in single point with band energies (4 atoms, 196 k-points, bands at 2 k-points): 56 s on 16 vCPUs (AMD EPYC).", "Our DFT code, r²SCAN single point, 2 runs (4 atoms): 6 s (108 k-points) and 7 s (392 k-points) on 4 vCPUs (AMD EPYC).", "Our DFT code, r²SCAN single point with band energies, 5 runs (4 atoms): from 6 s (242 k-points, bands at 19 k-points) to 13 s (242 k-points, bands at 150 k-points) on 4 vCPUs (AMD EPYC), summing to 38 s.", "Our DFT code, HSE06 single point with band energies (4 atoms, 196 k-points, bands at 2 k-points): 26 s on 16 vCPUs (AMD EPYC).", "Our DFT code, r²SCAN DFPT Γ-point phonons, permittivity and Born charges with their ground state (4 atoms, 392 k-points, further k-points of its own for the field's response): 47 s on 16 vCPUs (AMD EPYC).", "pydefect, finite-size charge corrections, 23 runs: 2 to 3 s each on 4 vCPUs, summing to 56 s.", "Its runs, timed or not, include those on the perfect crystal, and the semilocal search for the defect's structures."]}}